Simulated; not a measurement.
{"formula": "C9H12O5", "space_group": "P2_1", "property": "band gap", "method": {"name": "HSE06, without phonons or spin–orbit coupling, but for the values that name the coupling", "program": "dft", "known_error": "In our tests on crystals of molecules or rare-gas atoms, HSE06's gap was 2 to 4.6 eV narrower than our G₀W₀'s and 3.8 narrower than one measured band gap, though 0.3 above one edge of absorption."}, "notes": ["Coordinates of k are in the reciprocal axes of the conventional cell."], "structure": {"cell": {"a": 9.828, "b": 4.425, "c": 10.643, "beta": 108.88}, "sites": [["C", "2a", 0.0169, 0, 0.1557], ["C", "2a", 0.1227, 0.1022, 0.2857], ["C", "2a", 0.1685, 0.8475, 0.4916], ["C", "2a", 0.1991, 0.9893, 0.6272], ["C", "2a", 0.2201, 0.6263, 0.978], ["C", "2a", 0.2698, 0.9492, 0.3174], ["C", "2a", 0.3106, 0.8725, 0.4633], ["C", "2a", 0.327, 0.1886, 0.6411], ["C", "2a", 0.3499, 0.8091, 0.985], ["H", "2a", 0.0102, 0.261, 0.8409], ["H", "2a", 0.06, 0.0395, 0.0747], ["H", "2a", 0.1101, 0.1214, 0.6384], ["H", "2a", 0.1324, 0.3485, 0.2831], ["H", "2a", 0.1286, 0.6153, 0.4864], ["H", "2a", 0.2284, 0.8184, 0.7052], ["H", "2a", 0.2624, 0.7405, 0.2606], ["H", "2a", 0.32, 1.0337, 0.9435], ["H", "2a", 0.3495, 0.0923, 0.2953], ["H", "2a", 0.38, 0.6758, 0.4923], ["H", "2a", 0.4058, 0.695, 0.9247], ["H", "2a", 0.4209, 0.8229, 0.0872], ["O", "2a", 0.0684, 0.0299, 0.3927], ["O", "2a", 0.1112, 0.68, 0.8658], ["O", "2a", 0.2116, 0.4446, 0.0607], ["O", "2a", 0.3773, 0.3841, 0.7222], ["O", "2a", 0.385, 0.125, 0.5451]], "relaxed_in": "r²SCAN+rVV10", "starting_structure": "a measured one from the Crystallography Open Database"}, "values": {"band_gap_eV": 6.33, "gap_type": "indirect", "valence_top_at": "zone-boundary point k = (0, 0.5, 0)", "conduction_bottom_at": "zone-boundary point k = (0.5, 0, −0.5)", "least_direct_gap_eV": 6.61, "least_direct_gap_at": "zone-boundary point k = (0.5, 0, −0.5)", "band_gap_with_spin_orbit_eV": 6.33}, "ground_state": {"method": "r²SCAN+rVV10", "program": "dft", "energy_above_hull_meV_per_atom": 193, "band_gap_eV": 4.99, "magnetic_order": "none"}, "notes_on_the_results": {"notes": ["Spin–orbit coupling doesn't change the gap in r²SCAN on this structure, and so is taken not to change HSE06's.", "The remaining notes are on the crystal's structure and ground state.", "Its volume ends 8% smaller than in the measured structure from which it began. The calculation leaves out thermal and zero-point expansion."]}, "run_times": {"this_property": ["HSE06 single point with band energies (52 atoms, 18 k-points, bands at 7 k-points): 28 s on 16 vCPUs (Intel Xeon).", "r²SCAN single point, 2 runs (52 atoms): 11 s (30 k-points) and 15 s (100 k-points) on 16 vCPUs.", "r²SCAN single point with band energies, 3 runs (52 atoms, 30 k-points): from 12 s (bands at 20 k-points) to 24 s (bands at 58 k-points) on 16 vCPUs (Intel Xeon), summing to 50 s.", "r²SCAN+SOC single point with band energies (52 atoms, 30 k-points, with a search for the band edges over many further k-points): 3.5 min on 16 vCPUs (Intel Xeon).", "Together these used 83 vCPU-minutes.", "Of these, the runs added for a study of the band edges with spin–orbit coupling (methods run: r²SCAN, r²SCAN+SOC) used 76 vCPU-minutes.", "A calculation may also rest on runs that weren't added for it."]}}